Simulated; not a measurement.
{"formula": "Ni(SeO3)2", "space_group": "P2_1/c", "property": "electronic permittivity and Born charges", "method": {"name": "HSE06 perturbation theory, with the ions held, on the structure from r²SCAN+U (U = 2.4 eV on Ni)", "program": "dft", "known_error": "In our tests of HSE06 on 19 crystals without moments, the electronic permittivity was typically 2% from the measured one, and at worst 35% too low."}, "notes": ["The indices and the reflectance, at normal incidence, hold well below the gap and above the vibrations, and the polarisability is by Clausius and Mossotti's relation. A single permittivity is a mean over directions, and the single index and the reflectance follow from the mean electronic permittivity. The principal indices are listed lowest first, and the birefringence is their spread.", "Tensors have x along a and y in the plane of a and b, and a Born tensor is that of the atom at its site's listed position, with a row for each direction of the field. An element's sites are numbered in the structure's order.", "The structure's stability wasn't tested in HSE06.", "The remaining notes are on the crystal's structure and ground state.", "In a compound of low-spin Fe, Co or Ni without moments, the gap in r²SCAN+U can be too wide as well as too narrow."], "caution": "Some of these results are doubtful; see the notes after them.", "structure": {"cell": {"a": 4.991, "b": 6.59, "c": 8.64, "beta": 124.47}, "sites": [["Ni", "2a", 0, 0, 0], ["Se", "4e", 0.3153, 0.1722, 0.8003], ["O", "4e", 0.1952, 0.0774, 0.2492], ["O", "4e", 0.2761, 0.7251, 0.5799], ["O", "4e", 0.3035, 0.1618, 0.9977]], "relaxed_in": "r²SCAN+U (U = 2.4 eV on Ni)", "starting_structure": "a guess, made by putting other elements into another crystal's structure, and relaxing or resizing it with learned potentials"}, "values": {"electronic_permittivity": 5.39, "refractive_index": 2.32, "principal_refractive_indices": [2.2, 2.264, 2.489], "birefringence": 0.289, "reflectance_below_the_gap": 0.158, "electronic_polarisability_Å3_per_formula_unit": 16.6, "electronic_permittivity_tensor": [[6.17, 0, 0.17], [0, 4.84, 0], [0.17, 0, 5.15]], "born_charges_e": [{"site": "Ni", "mean": 3.03, "tensor": [[3.64, -0.51, 0.69], [-0.11, 2.53, 1.28], [-0.35, -0.32, 2.93]]}, {"site": "Se", "mean": 3.72, "tensor": [[4.63, 0.6, -0.66], [-0.7, 3.12, -1.82], [0.68, -2.01, 3.42]]}, {"site": "O1", "mean": -1.76, "tensor": [[-0.88, -0.23, -0.03], [-0.48, -2.5, -1.25], [-0.31, -2.18, -1.91]]}, {"site": "O2", "mean": -1.69, "tensor": [[-2.85, -0.28, -1.38], [-0.99, -0.93, -0.72], [-1.02, -0.34, -1.3]]}, {"site": "O3", "mean": -1.78, "tensor": [[-2.71, -0.56, 1.72], [-0.74, -0.96, 0.89], [0.83, 0.35, -1.68]]}]}, "ground_state": {"method": "r²SCAN+U", "program": "dft", "energy_above_hull_meV_per_atom": 117, "magnetic_order": "none"}, "notes_on_the_results": {"notes": ["Where the gap without exact exchange is narrow or closed, as it is here, HSE06's electronic permittivity can be far off."]}, "run_times": {"this_property": ["HSE06 single point (18 atoms, 24 k-points): 22 s on 16 vCPUs (Intel Xeon).", "HSE06 DFPT permittivity and Born charges with their ground state (18 atoms, 24 k-points, further k-points of its own for the field's response): 1.7 min on 16 vCPUs (Intel Xeon).", "Together these used 33 vCPU-minutes."]}}